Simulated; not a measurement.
{"material": "amorphous Zr₄₇Hf₂₉Y₁₉Ti₅ oxide", "nominal_atomic_percent": {"Hf": 9.98, "O": 65.58, "Ti": 1.72, "Y": 6.54, "Zr": 16.18}, "how_its_cells_were_made": "The learned potential PET-MAD-S 1.6 cooled 6 melts of about 99 atoms (starting temperature 4200 to 4500 K) at 91 to 99 K/ps, with its pressure corrected to DFT's, to 45% of their starting temperature, and then to 300 K in a few ps. VASP, in r²SCAN+rVV10 without spin, then relaxed each glass's atoms and volume at 0 K. Springs kept the hot anions from pairing. So fast a quench leaves more disorder than a real glass has, and the composition may really crystallise or unmix.", "cell": "Number 5 of 6. One cell's values scatter about the glass's.", "atoms_in_the_cell": {"Hf": 10, "O": 65, "Ti": 2, "Y": 6, "Zr": 16}, "structure": {"method": "A learned potential's quench, last relaxed in r²SCAN+rVV10 by our DFT code.", "cubic_cell_side_angstrom": 10.728, "positions_angstrom": {"Hf": [[6.06, 0.19, 3.47], [7.97, 8.45, 3.71], [1.01, 8.97, 2.16], [5.77, 2.21, 6.75], [6.64, 6.21, 10.51], [2.48, 0.47, 5.41], [1.8, 6.04, 2.07], [8.28, 2.39, 4.26], [8.46, 10.62, 8.32], [3.08, 0.76, 2.41]], "O": [[4.18, 9.19, 9.7], [1.19, 6.37, 6.1], [7.22, 1.65, 2.22], [1.96, 2.11, 1.25], [6.62, 6.99, 3.01], [9.29, 0.33, 6.58], [10.25, 9.97, 0.66], [5.29, 2.52, 0.19], [9.93, 1.44, 3.31], [3.69, 5.62, 3.11], [10.06, 2.0, 0.87], [9.84, 9.3, 3.04], [9.46, 4.05, 3.31], [3.84, 7.79, 5.01], [8.54, 5.79, 0.81], [4.29, 7.44, 7.59], [7.63, 3.52, 9.84], [4.33, 2.78, 2.62], [7.3, 6.02, 8.46], [6.48, 4.07, 6.38], [2.96, 5.83, 0.44], [8.92, 8.56, 5.52], [1.29, 4.6, 3.69], [1.66, 10.31, 3.61], [6.49, 6.99, 6.19], [7.52, 8.01, 10.36], [0.55, 1.17, 5.37], [8.17, 0.07, 4.04], [9.32, 8.76, 8.42], [0.79, 4.43, 1.19], [6.88, 3.78, 3.53], [4.91, 3.49, 8.27], [0.81, 7.17, 3.55], [4.13, 0.24, 4.17], [2.08, 10.33, 1.08], [7.42, 0.46, 10.16], [6.94, 9.37, 7.46], [5.18, 1.0, 8.44], [6.45, 1.59, 4.96], [9.18, 2.95, 5.91], [2.67, 1.84, 9.56], [7.48, 1.86, 7.86], [1.24, 3.67, 6.61], [3.66, 4.87, 6.42], [6.08, 9.1, 4.39], [2.2, 4.45, 9.01], [1.98, 1.2, 7.33], [10.11, 5.95, 9.29], [8.97, 6.64, 3.74], [10.26, 3.56, 8.48], [1.9, 7.16, 8.47], [1.58, 10.05, 9.29], [9.45, 5.85, 6.55], [1.18, 9.39, 5.94], [6.2, 4.8, 1.31], [0.67, 7.38, 0.95], [5.19, 7.43, 0.71], [4.92, 5.78, 9.43], [2.89, 8.01, 2.2], [3.86, 2.18, 5.96], [4.9, 0.02, 1.76], [3.64, 9.89, 6.77], [2.16, 2.1, 3.79], [7.35, 9.62, 2.04], [10.15, 0.92, 8.94]], "Ti": [[5.94, 3.07, 1.92], [6.52, 2.04, 9.61]], "Y": [[8.29, 4.15, 7.64], [5.98, 9.48, 0.23], [9.73, 4.07, 10.59], [3.3, 3.89, 4.46], [9.72, 7.78, 10.39], [3.22, 3.63, 0.09]], "Zr": [[2.39, 7.89, 6.53], [10.58, 5.79, 4.64], [0.55, 2.89, 2.63], [10.23, 10.24, 4.95], [0.86, 0.73, 10.5], [0.75, 5.39, 7.93], [7.82, 5.35, 2.68], [2.9, 3.08, 7.67], [4.53, 7.39, 3.1], [3.3, 0.01, 8.67], [10.64, 1.94, 7.13], [5.29, 5.5, 7.38], [3.55, 7.22, 9.81], [5.39, 8.7, 6.33], [8.28, 7.49, 7.19], [8.93, 0.32, 1.87]]}}, "density": {"method": "The volume that VASP's r²SCAN+rVV10 gave after the learned potential's quench.", "known_error": "It was 4% from the measured density (root mean square) in 45 oxide glasses and dense films.", "g_per_cm3": 6.61}, "thermal_conductivity": {"method": "Calculated by the harmonic theory of Allen and Feldman, in r²SCAN+rVV10 without spin, by our plane-wave PAW DFT code. That relaxed the cell's atoms again at its volume, to 0.003 eV/Å, and found its force constants by perturbation theory, at 500 eV and Γ. They were interpolated to 4×4×4 wavevectors, with the long-ranged forces of the Born charges. A mode's diffusivity sums its couplings to the others by the heat flux, and we gave that sum's delta function a Gaussian's standard deviation of 1.1 meV, which is four spacings of the lower half of the modes. The modes have Bose–Einstein statistics, and the structure is frozen at every temperature. Anharmonicity, the long free paths of sound waves, any electrons' heat and a film's interfaces are left out.", "known_error": "It usually reads low, and it failed its check on films. For about 55 bulk oxide glasses at room temperature, it gave a median 0.8 of the measured value, and 0.65 to 1.1 for eight in ten. About a quarter of those were measured as diffusivities, which we multiplied by our own heat capacities. For 19 oxide and nitride films the median was 0.8 too, but that range was 0.5 to 1.6, and it predicted the changes between one laboratory's films no better than assuming none. In–Zn and In–Ga–Zn oxides read 0.45 to 0.75, and no oxide of Hf or Zr could be checked. Other temperatures are nearly unchecked, and the cold values can be much lower still, as Si₃N₄'s was at 100 K.", "at_300_k_w_per_m_k": 0.927, "along_x_y_and_z_at_300_k_w_per_m_k": [0.988, 0.931, 0.862], "by_temperature_w_per_m_k": {"100 K": 0.44, "150 K": 0.628, "200 K": 0.764, "250 K": 0.86, "300 K": 0.927, "400 K": 1.01, "500 K": 1.05, "600 K": 1.08}}, "dielectric_response": {"method": "Perturbation theory in r²SCAN+rVV10 by our DFT code, on a shifted 2×2×2 mesh, with the ions' part from the harmonic modes at Γ. One soft mode can dominate that part in a cell.", "known_error": "These weren't themselves checked against measurements. In 356 oxide cells both constants were a median 2% above those of a method in VASP, whose static constant erred by about 25% against measured oxides. That one was 1.6 to 1.8 times too high for five of nine films with much La or Zr, and only 0.4 to 0.6 of the four highest measured constants, those of Nb₂O₅, SrTa₂O₆, LaLuO₃ and a bismuth borate.", "electronic_dielectric_constant": 4.55, "static_dielectric_constant": 25.2, "mean_born_charges_e": {"Hf": 4.97, "O": -2.53, "Ti": 4.63, "Y": 4.05, "Zr": 5.06}}, "run_times": ["r²SCAN+rVV10 relaxation, perturbation theory with a field and Allen–Feldman sums in our DFT code (99 atoms): 686 s on 16 vCPUs (AMD EPYC)."]}